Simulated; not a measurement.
{"material": "amorphous Hf₇₆Al₂₄ oxynitride with 50% N", "nominal_atomic_percent": {"Al": 9.58, "Hf": 30.35, "N": 30.03, "O": 30.03}, "how_its_cells_were_made": "The learned potential PET-MAD-S 1.6 cooled 6 melts of about 98 atoms (starting temperature 4300 to 4500 K) at 95 to 99 K/ps, with its pressure corrected to DFT's, to 45% of their starting temperature, and then to 300 K in a few ps. VASP, in r²SCAN+rVV10 without spin, then relaxed each glass's atoms and volume at 0 K. Springs kept the hot anions from pairing. So fast a quench leaves more disorder than a real glass has, and the composition may really crystallise or unmix.", "cell": "Number 6 of 6. One cell's values scatter about the glass's.", "atoms_in_the_cell": {"Al": 10, "Hf": 30, "N": 30, "O": 30}, "structure": {"method": "A learned potential's quench, last relaxed in r²SCAN+rVV10 by our DFT code.", "cubic_cell_side_angstrom": 10.71, "positions_angstrom": {"Al": [[10.05, 8.24, 3.21], [3.52, 8.62, 8.3], [4.06, 7.21, 3.29], [10.65, 0.38, 4.77], [9.64, 3.2, 2.77], [4.29, 3.22, 0.69], [2.53, 1.12, 6.95], [8.32, 0.79, 9.75], [6.04, 5.87, 0.59], [8.31, 6.1, 3.15]], "Hf": [[2.74, 0.61, 10.54], [5.31, 1.06, 8.64], [6.52, 3.89, 3.54], [4.62, 0.03, 2.67], [2.0, 2.34, 2.68], [5.11, 9.53, 5.66], [5.74, 6.38, 6.05], [1.33, 8.13, 0.68], [10.5, 5.2, 4.96], [7.72, 3.16, 7.88], [3.1, 4.55, 5.3], [1.0, 3.78, 7.42], [7.42, 3.2, 0.48], [10.68, 0.56, 8.11], [10.19, 0.5, 1.41], [4.21, 4.0, 8.57], [8.27, 8.97, 6.26], [6.32, 8.63, 8.68], [1.36, 5.48, 2.21], [9.47, 8.58, 9.26], [5.12, 2.04, 5.61], [0.54, 8.05, 6.21], [2.07, 9.38, 3.21], [7.57, 8.97, 1.33], [9.45, 5.65, 0.19], [1.54, 6.52, 8.83], [4.38, 8.28, 0.63], [7.76, 0.92, 3.79], [8.85, 5.91, 7.39], [1.17, 3.53, 10.62]], "N": [[5.26, 4.54, 10.28], [1.42, 4.15, 3.97], [5.66, 9.61, 1.43], [7.94, 7.77, 7.98], [5.84, 0.38, 4.28], [4.02, 8.98, 3.92], [5.71, 2.72, 7.46], [2.86, 9.66, 1.11], [0.21, 9.27, 1.91], [4.92, 8.03, 7.26], [0.45, 9.23, 4.53], [1.24, 1.57, 0.79], [2.45, 7.29, 2.36], [4.16, 0.37, 6.67], [8.34, 10.57, 2.15], [2.15, 4.57, 8.98], [2.63, 3.9, 1.36], [2.77, 2.94, 6.66], [1.23, 5.76, 6.5], [10.38, 4.07, 1.31], [10.54, 1.59, 3.28], [6.85, 1.9, 9.66], [10.12, 9.36, 7.34], [0.89, 6.08, 0.22], [10.38, 6.42, 3.17], [7.66, 5.33, 1.44], [3.91, 2.13, 9.69], [9.64, 4.08, 6.76], [9.44, 7.06, 5.78], [4.57, 3.5, 4.31]], "O": [[7.95, 2.59, 2.52], [2.0, 0.33, 8.54], [2.62, 0.59, 3.59], [8.9, 4.4, 3.88], [0.84, 0.95, 6.22], [3.16, 7.53, 9.75], [8.27, 7.93, 2.99], [5.06, 6.74, 1.87], [2.12, 8.14, 7.43], [8.99, 1.83, 0.34], [6.66, 8.2, 5.31], [8.82, 1.39, 8.05], [7.67, 9.78, 9.93], [10.12, 6.45, 8.88], [4.14, 6.27, 4.72], [0.44, 2.5, 8.87], [9.99, 10.56, 9.92], [4.31, 5.25, 6.98], [3.81, 1.55, 1.53], [6.1, 7.45, 10.37], [8.38, 4.36, 9.55], [8.91, 0.02, 5.17], [4.48, 9.79, 9.39], [5.75, 3.18, 1.74], [6.74, 10.15, 7.26], [6.79, 5.77, 4.22], [9.0, 7.67, 0.32], [0.77, 8.49, 9.56], [7.06, 2.59, 5.01], [7.01, 5.14, 7.12]]}}, "density": {"method": "The volume that VASP's r²SCAN+rVV10 gave after the learned potential's quench.", "known_error": "It was 4% from the measured density (root mean square) in 45 oxide glasses and dense films.", "g_per_cm3": 8.82}, "thermal_conductivity": {"method": "Calculated by the harmonic theory of Allen and Feldman, in r²SCAN+rVV10 without spin, by our plane-wave PAW DFT code. That relaxed the cell's atoms again at its volume, to 0.003 eV/Å, and found its force constants by perturbation theory, at 500 eV and Γ. They were interpolated to 4×4×4 wavevectors, with the long-ranged forces of the Born charges. A mode's diffusivity sums its couplings to the others by the heat flux, and we gave that sum's delta function a Gaussian's standard deviation of 1.3 meV, which is four spacings of the lower half of the modes. The modes have Bose–Einstein statistics, and the structure is frozen at every temperature. Anharmonicity, the long free paths of sound waves, any electrons' heat and a film's interfaces are left out.", "known_error": "It usually reads low, and it failed its check on films. For about 55 bulk oxide glasses at room temperature, it gave a median 0.8 of the measured value, and 0.65 to 1.1 for eight in ten. About a quarter of those were measured as diffusivities, which we multiplied by our own heat capacities. For 19 oxide and nitride films the median was 0.8 too, but that range was 0.5 to 1.6, and it predicted the changes between one laboratory's films no better than assuming none. In–Zn and In–Ga–Zn oxides read 0.45 to 0.75, and no oxide of Hf or Zr could be checked. Other temperatures are nearly unchecked, and the cold values can be much lower still, as Si₃N₄'s was at 100 K.", "at_300_k_w_per_m_k": 0.742, "along_x_y_and_z_at_300_k_w_per_m_k": [0.778, 0.746, 0.703], "by_temperature_w_per_m_k": {"100 K": 0.35, "150 K": 0.486, "200 K": 0.597, "250 K": 0.681, "300 K": 0.742, "400 K": 0.821, "500 K": 0.866, "600 K": 0.893}}, "dielectric_response": {"method": "Perturbation theory in r²SCAN+rVV10 by our DFT code, on a shifted 2×2×2 mesh, with the ions' part from the harmonic modes at Γ. One soft mode can dominate that part in a cell.", "known_error": "These weren't themselves checked against measurements. In 356 oxide cells both constants were a median 2% above those of a method in VASP, whose static constant erred by about 25% against measured oxides. That one was 1.6 to 1.8 times too high for five of nine films with much La or Zr, and only 0.4 to 0.6 of the four highest measured constants, those of Nb₂O₅, SrTa₂O₆, LaLuO₃ and a bismuth borate.", "electronic_dielectric_constant": 5.62, "static_dielectric_constant": 25.8, "mean_born_charges_e": {"Al": 2.94, "Hf": 4.81, "N": -3.19, "O": -2.6}}, "run_times": ["r²SCAN+rVV10 relaxation, perturbation theory with a field and Allen–Feldman sums in our DFT code (100 atoms): 872 s on 16 vCPUs (AMD EPYC)."]}